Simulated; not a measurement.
{"formula": "Li2TcO3", "space_group": "C2/c", "property": "effective masses", "method": {"name": "r²SCAN without spin–orbit coupling or phonons, as the bare bands' conductivity masses, averaged over each edge's carriers at 300 K", "program": "The DFT code and BoltzTraP2 26.3.1"}, "notes": ["A carrier's mass is the harmonic mean over directions.", "The distance to the next band is the least at one k-point, among the states within 0.1 eV of the edge.", "The moments are held in their order, which a real crystal may have lost at 300 K. Another order, even of nearly the same energy, can halve or double a heavy mass.", "Values are capped at 50 mₑ. A heavier mass is only rough, and the interpolation's noise can make it far too light.", "The remaining notes are on the crystal's structure and ground state.", "r²SCAN can choose the wrong magnetic order, or give one to a crystal that really has none."], "caution": "Some of these results are doubtful; see the notes after them.", "structure": {"cell": {"a": 5.153, "b": 8.43, "c": 9.939, "beta": 99.67}, "sites": [["Li", "4c", 0.25, 0.25, 0], ["Li", "4e", 0, 0.584, 0.25], ["Li", "8f", 0.2295, 0.4182, 0.4949], ["Tc", "4e", 0, 0.2323, 0.25], ["Tc", "4e", 0, 0.9335, 0.25], ["O", "8f", 0.1247, 0.0836, 0.1193], ["O", "8f", 0.1369, 0.4107, 0.1373], ["O", "8f", 0.1386, 0.244, 0.6379]], "relaxed_in": "r²SCAN", "starting_structure": "a calculated one from the Materials Project"}, "values": {"electron_mass_mₑ": 15, "electron_masses_by_direction_mₑ": {"along a": 6.5, "normal to the ab plane": 26, "along b": "over 50"}, "electron_density_of_states_mass_mₑ": 15, "effective_density_of_conduction_states_at_300_K_per_cm3": 1.4e+21, "distance_to_the_next_conduction_band_of_its_spin_eV": 0.0, "hole_mass_mₑ": 7.9, "hole_masses_by_direction_mₑ": {"at 3° from the normal to the bc plane": 3.9, "at 3° from c": 9.5, "along b": "over 50"}, "hole_density_of_states_mass_mₑ": 8.4, "effective_density_of_valence_states_at_300_K_per_cm3": 6.1e+20, "distance_to_the_next_valence_band_of_its_spin_eV": 0.0}, "ground_state": {"method": "r²SCAN", "program": "dft", "energy_above_hull_meV_per_atom": 10, "magnetic_order": "antiferromagnetic"}, "notes_on_the_results": {"notes": ["Electrons: 6.54 mₑ along a, 26.1 normal to the ab plane and 73 along b, with a harmonic mean of 14.6. Their density-of-states mass, with all bands and valleys, is 14.6 mₑ. At the edge's own wavevector, the next band of its spin lies 0.03 eV higher. Among the states within 0.1 eV of the edge, that vertical distance falls to zero.", "Holes: 3.89 mₑ at 3° from the normal to the bc plane, 9.54 at 3° from c and 60 along b, with a harmonic mean of 7.92. Their density-of-states mass, with all bands and valleys, is 8.42 mₑ. At the edge's own wavevector, the next band of its spin lies 0.09 eV lower. Among the states within 0.1 eV of the edge, that vertical distance falls to zero.", "The gap of these bands, 1.74 eV, is well under HSE06's, 3.06, so their edges may be other states than the real ones, or have other shapes.", "The magnetic cell is twice as large as the crystal's primitive cell. That folds the bands, so the next band can be the same one, brought from another wavevector.", "The remaining notes are on the crystal's structure and ground state.", "The crystal lies 10 meV per atom above another structure of this formula, one from our own calculations in space group C2/m.", "Without a U, the gap in r²SCAN of a compound with moments on an open d shell can be several times too narrow."], "on_the_method": {"known_error": "We have no test on magnets or on bands as narrow as its electrons' and holes', whose masses depend strongly on the functional, and whose real carriers often hop as small polarons."}}, "run_times": {"this_property": ["r²SCAN single point with band energies, 5 runs (48 atoms, 96 k-points, spin-polarised): from 35 s (bands at 46 k-points) to 4.8 min (bands at 320 k-points) on 16 vCPUs (Intel Xeon), summing to 13 min.", "BoltzTraP2, band interpolation and Boltzmann transport (48 atoms, 32 bands, 432 irreducible k-points): 10 s on 4 vCPUs (AMD EPYC).", "Together these used 3.6 vCPU-hours."]}}